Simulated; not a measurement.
{"formula": "Ga2SnF8", "space_group": "P-3m1", "property": "phonon spectrum", "method": {"name": "harmonic phonons by finite displacements in r²SCAN", "program": "Our DFT code for the forces and phonopy 4.13 for the interpolation, with our own scripts for the force constants and sums", "known_error": "In our tests of r²SCAN, 11 of 136 crystals with a measured structure had an imaginary mode, and in 7 crystals whose lowest mode was at 20i to 73i cm⁻¹, VASP's lay within 9 cm⁻¹ of it."}, "notes": ["The force constants are from frozen waves at 6 distinct wavevectors, on a superlattice that is at least 13 Å across.", "The LO–TO splitting is from Born charges and ε∞ found by perturbation theory in our DFT code with r²SCAN.", "The optical frequencies at Γ are without the shift of the longitudinal modes.", "The zone's boundary is listed only where a wave doubles the cell.", "The dispersion's lines are in the reciprocal axes of the conventional cell, and run from Γ up to the wave that doubles the primitive cell. A point with * is interpolated, which is least sure for the lowest branches, and can make a real mode imaginary. At ζ = 0 the longitudinal modes have their shift for that direction. A mode with * that lies below the lowest calculated one may be the interpolation's own error.", "A negative frequency is an imaginary one.", "The values leave out spin–orbit coupling.", "The remaining notes are on the crystal's structure and ground state.", "The gap of a halide in r²SCAN is typically 25 to 35% too narrow, by our tests."], "caution": "Some of these results are doubtful; see the notes after them.", "structure": {"cell": {"a": 6.868, "c": 3.85}, "sites": [["Ga", "2d", "1/3", "2/3", 0.2596], ["Sn", "1a", 0, 0, 0], ["F", "2d", "1/3", "2/3", 0.7593], ["F", "6i", 0.1821, 0.8179, 0.2604]], "relaxed_in": "r²SCAN", "starting_structure": "a calculated one from the Alexandria database"}, "values": {"has_imaginary_modes": true, "most_imaginary_frequency_cm-1": -61, "most_imaginary_at": "Γ", "highest_frequency_cm-1": 667, "optical_frequencies_at_gamma_cm-1": [-61, 68, 83, 83, 83, 86, 86, 118, 118, 145, 145, 152, 168, 199, 199, 212, 212, 214, 248, 248, 278, 278, 516, 517, 543, 553, 553, 574, 574, 595], "highest_longitudinal_frequency_at_gamma_cm-1": 659, "frequencies_at_zone_boundary_cm-1": {"M": [-60, -13, 43, 47, 54, 59, 74, 86, 91, 99, 108, 138, 150, 157, 166, 182, 184, 198, 202, 213, 236, 237, 266, 280, 290, 516, 517, 544, 555, 570, 571, 573, 667], "L": [-40, -10, 44, 45, 60, 66, 77, 99, 106, 115, 116, 126, 126, 184, 192, 194, 195, 217, 225, 271, 277, 280, 283, 325, 326, 377, 413, 547, 549, 579, 600, 614, 620], "A": [33, 33, 41, 41, 42, 42, 89, 91, 108, 126, 126, 128, 128, 185, 185, 196, 196, 212, 222, 274, 274, 280, 280, 322, 326, 379, 443, 547, 547, 579, 579, 617, 620]}, "dispersion_cm-1": {"(ζ, 0, 0)": {"ζ = 0": [-61, 0, 0, 0, 68, 83, 83, 83, 87, 100, 118, 145, 145, 152, 168, 174, 199, 199, 212, 214, 237, 248, 251, 278, 278, 516, 517, 543, 553, 574, 574, 595, 659], "ζ = 1/4*": [-50, -14, 26, 43, 57, 72, 73, 86, 89, 102, 107, 139, 146, 161, 167, 172, 195, 198, 210, 213, 234, 241, 256, 283, 285, 516, 517, 545, 555, 566, 574, 586, 664], "ζ = 1/2": [-60, -13, 43, 47, 54, 59, 74, 86, 91, 99, 108, 138, 150, 157, 166, 182, 184, 198, 202, 213, 236, 237, 266, 280, 290, 516, 517, 544, 555, 570, 571, 573, 667]}, "(ζ, ζ, 0)": {"ζ = 0": [-61, 0, 0, 0, 68, 83, 83, 83, 87, 100, 118, 145, 145, 152, 168, 174, 199, 199, 212, 214, 237, 248, 251, 278, 278, 516, 517, 543, 553, 574, 574, 595, 659], "ζ = 1/3*": [-65, 37, 37, 52, 52, 64, 76, 76, 90, 111, 121, 121, 151, 151, 166, 184, 188, 188, 208, 208, 230, 237, 283, 283, 283, 517, 517, 542, 551, 551, 584, 584, 665], "ζ = 1/2": [-60, -13, 43, 47, 54, 59, 74, 86, 91, 99, 108, 138, 150, 157, 166, 182, 184, 198, 202, 213, 236, 237, 266, 280, 290, 516, 517, 544, 555, 570, 571, 573, 667]}, "(0, 0, ζ)": {"ζ = 0": [-61, 0, 0, 0, 72, 83, 83, 83, 87, 87, 118, 118, 145, 145, 152, 199, 199, 212, 212, 214, 248, 248, 278, 278, 281, 517, 539, 553, 553, 574, 574, 584, 595], "ζ = 1/4": [12, 32, 32, 57, 57, 73, 83, 83, 114, 114, 139, 140, 140, 163, 172, 188, 188, 203, 203, 259, 263, 263, 279, 279, 300, 433, 496, 550, 550, 577, 577, 602, 625], "ζ = 1/2": [33, 33, 41, 41, 42, 42, 89, 91, 108, 126, 126, 128, 128, 185, 185, 196, 196, 212, 222, 274, 274, 280, 280, 322, 326, 379, 443, 547, 547, 579, 579, 617, 620]}}, "density_of_states": {"bin_width_cm-1": 40, "percent_of_modes": [3, 11, 14, 9, 10, 8, 8, 7, 1, 1, 2, 2, 2, 6, 7, 5, 1], "percent_imaginary": 4.2}, "mean_frequency_cm-1": null, "zero_point_energy_meV_per_atom": null, "vibrational_entropy_J_per_K_mol_atoms": null, "isochoric_heat_capacity_J_per_K_mol_atoms": null}, "ground_state": {"method": "r²SCAN", "program": "our DFT code", "energy_above_hull_meV_per_atom": 131, "magnetic_order": "none"}, "notes_on_the_results": {"notes": ["There are imaginary modes at 4 of the 6 wavevectors that were calculated. The lowest calculated mode is 61i cm⁻¹ at Γ. It has 100% of its kinetic energy on F, and moves the atoms mostly perpendicular to c. F moves furthest. So the crystal would distort at 0 K, unless zero-point motion prevents it. Heat can make such a structure stable, which harmonic phonons can't show.", "The sums over the modes don't count as values, since they need every mode to be real. With every imaginary mode, which is 4.2% of all, taken as a real one of the same size, the sums over the zone give a mean frequency of 250 cm⁻¹, a zero-point energy of 46.5 meV per atom, and at 298 K an entropy of 30.8 and a heat capacity of 21.3 J/(K·mol of atoms). The lowest gap in the spectrum runs from 327 to 377 cm⁻¹."]}, "run_times": {"this_property": ["Our DFT code, r²SCAN single point, 13 runs (11 atoms, 128 k-points): 14 to 30 s each on 4 vCPUs (Intel Xeon), summing to 5.8 min.", "Our DFT code, r²SCAN single point, 42 runs: from 6 s (22 atoms, 64 k-points) to 58 s (44 atoms, 32 k-points) on 16 vCPUs, summing to 15 min.", "Our DFT code, r²SCAN DFPT permittivity and Born charges with their ground state (11 atoms, 72 k-points, further k-points of its own for the field's response): 10 s on 16 vCPUs (AMD EPYC).", "phonopy, phonon spectrum and thermal properties from given force constants (11 atoms): 3 s on 4 vCPUs (AMD EPYC).", "phonopy, phonon density of states from given force constants (11 atoms): 3 s on 4 vCPUs (AMD EPYC).", "phonopy, phonon dispersion from given force constants (11 atoms): 2 s on 4 vCPUs (AMD EPYC).", "Together these used 4.3 vCPU-hours."]}}